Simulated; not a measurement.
{"fragment": "NH3", "formula": "H3N", "covered_by": "NH*, 6 in the cell, or 5.9 a nm²", "face": "Ru(0001)", "about": "Part of a network of reactions for the thermal atomic layer deposition of Ru on itself. The slab was cut from the crystal at rev-vdW-DF2's lattice (a = 2.711, c = 4.276 Å), and is 6.4 Å thick, with its lowest 50% of atoms held. In rev-vdW-DF2's tests of this slab with Cl, CO and an adatom, a finer k-mesh than the energies' moved an energy of adsorption by up to 0.01 eV (0.5%), a wider cell (where the site was the same) by 0.01 eV (0.6%), and more held layers by 0.07 eV (3.3%), where the percentages are of those energies' mean size.", "method": "Plane-wave PAW DFT in our DFT code. rev-vdW-DF2 made the structures and vibrations, from starts that learned potentials proposed, and r²SCAN+rVV10, optB88-vdW and RPBE are single points on those structures. optB88-vdW is close kin to rev-vdW-DF2, so their agreement shows little. RPBE has no dispersion, so it binds large fragments too weakly, to the slab and to each other. A star marks what is adsorbed. Energies are electronic, with no zero-point energy unless they say so. PET-MAD ran with D3 dispersion. The slab is Ru64, with its lowest 32 atoms held, in a cell of 1.02 nm² by 22.5 Å, with a dipole correction. Its k-mesh is 2×2 shifted for structures and 3×3 shifted for energies, which are extrapolated from a Gaussian smearing of 0.2 eV. Each energy had a search for lower electronic states. rev-vdW-DF2's also tested for a magnet, and the other methods have spin only where it found one. In a bond or a structure the slab's atoms are marked (s) and the layer's (l), and z is from the slab's highest atom under the layer alone. Atoms count as bonded within 1.22 times the sum of their covalent radii plus 0.1 Å, and hollows of different stacking aren't told apart. Wavenumbers are with the slab held still, so by the reduced mass the stretch of a bond to one of its atoms is too low, by up to about half where that atom is much the lighter. The layer is held still too, so the stretch of a heavy atom's bond to one of its light atoms can be several times too low. The layer's copies are spectators, and whatever the equation names is added to them. Every structure has that same count, which stay whole on the slab but are arranged anew, and its energy is taken against the layer alone, as its own search arranged it, which needn't be the lowest way. What is added can squeeze the spectators into the rest of a small cell, which can cost more than on a wide face at this coverage. Only a metal atom that is added, bare or in a complex, may bond to spectators, and not if one of its ligands is their like. Any other bond to one counts as another species, and so as another step. Whether such a layer would form, or last at a process's temperature, isn't tested here.", "the_layer_alone_in_rev-vdW-DF2": {"copies_by_their_bonds": {"N to 3 Ru": 6}}, "known_errors": ["Against 9 binding energies of H, O and small molecules on Ru, Rh and Ir, derived from measurements, the mean absolute error was 0.33 eV (29% of the mean size) in rev-vdW-DF2, 0.49 (43%) in r²SCAN+rVV10, 0.33 (29%) in optB88-vdW and 0.29 (25%) in RPBE. In rev-vdW-DF2, all of them were too strong. RPBE's error is mostly that of NH₃ and two alkanes, which it binds too weakly or not at all. In rev-vdW-DF2, 7 differences between them of over 0.2 eV (0.61 on average) were 25% off, and 100% had the right sign. So rev-vdW-DF2 missed our pass mark (0.2 eV and 25%, with differences under 50% off and 85% right in sign). Trends between faces are barely tested. No measured case had a halogen, a precursor or a large ligand, or was on Mo or a compound.", "That check is of clean faces. Among spectators only two values were checked, water's binding among O on Ru and CO's barrier to burning among O on Rh (with 0.44 of a layer, against the measured 0.5), and the mean absolute error was 0.18 eV (20% of the mean size) in rev-vdW-DF2, 0.33 (37%) in r²SCAN+rVV10, 0.18 (21%) in optB88-vdW and 0.27 (30%) in RPBE. These are too few for a pass.", "A lower arrangement may exist. A fragment that is no step's reactant has seldom had such a start.", "Of 161 random states and tops on covered faces, a search twice as long from another seed found one lower by over 0.1 eV for 29 (18%), by 1.12 eV at most, and only a higher one for 25. It found one for 1 of the 2 that had none.", "In 14 random cases with no spin in the narrower cells, VASP's r²SCAN+rVV10 gave the saddles' heights over their two ends within 0.008 eV of this program's on average (1.0% of their mean size), and 0.04 eV at worst."], "search": "The learned potential PET-MAD relaxed 56 starts, and then 32 changes to the lowest. Another learned potential relaxed the lowest again. DFT relaxed 3 of the proposed structures.", "reaction": "NH3(g) → NH3*", "its_energy_eV": {"covered": {"rev-vdW-DF2": -0.93, "r²SCAN+rVV10": -1.08, "optB88-vdW": -0.93, "RPBE": -0.27, "range": "0.81 eV, 101% of their mean size (0.15 eV without RPBE)", "signs": "agree"}, "clean": {"rev-vdW-DF2": -1.19, "r²SCAN+rVV10": -1.3, "optB88-vdW": -1.17, "RPBE": -0.64}}, "rise_from_the_clean_face_eV": {"rev-vdW-DF2": 0.26, "r²SCAN+rVV10": 0.23, "optB88-vdW": 0.24, "RPBE": 0.38, "range": "0.15 eV, 54% of their mean size (0.03 eV without RPBE)", "signs": "agree"}, "in_rev-vdW-DF2": {"bonded": "N to 1 Ru", "bonded_on_the_clean_face": "N to 1 Ru", "bonds_to_the_slab_Å": {"N1–Ru(s)": [2.2]}, "own_bonds_Å": {"N1–H2": 1.02, "N1–H3": 1.02, "N1–H4": 1.02}, "bader_charge_e": 0.11, "bader_charges_e": {"N1": -1.01, "H2": 0.38, "H3": 0.38, "H4": 0.38}, "work_function_eV": {"the_layer_alone": 3.56, "with_it": 3.09}, "wavenumbers_cm-1": "144 152 170 342 580 588 1063 1565 1569 3305 3430 3439", "to_the_nearest_spectators_Å": ["H3–N(l) 2.44", "N1–N(l) 3.15", "N1–N(l) 3.24"], "structure_Å": "N1 0.00 0.00 2.05; H2 0.84 0.48 2.39; H3 -0.01 -0.97 2.39; H4 -0.84 0.49 2.38; Ru(s) 0.02 0.00 -0.15; N(l) 0.02 -3.17 1.33; N(l) 0.06 3.01 1.13; N(l) 2.72 -1.50 1.14"}, "run_times": ["a search for a fragment's layers with the learned potential PET-MAD (104 atoms): 1,012 s on 16 vCPUs (AMD EPYC).", "anneals by molecular dynamics, and relaxations with a learned potential, and not DFT (76 atoms): 72 s on one shared H100.", "relaxations with a learned potential, and not DFT, 2 runs (76 to 80 atoms): 1 s each on one shared H100.", "rev-vdW-DF2 relaxation of a slab in our DFT code, 7 runs (76 to 80 atoms): 35 to 68 s each on 16 vCPUs (AMD EPYC).", "rev-vdW-DF2 single point on a slab in our DFT code, with a search for lower electronic states, 3 runs (76 to 80 atoms): 16 to 322 s each on 16 vCPUs (AMD EPYC).", "a search for a fragment's poses with the learned potential PET-MAD (68 atoms): 71 s on 16 vCPUs (AMD EPYC).", "a search for a fragment's poses among spectators with the learned potential PET-MAD (80 atoms): 115 s on 16 vCPUs (AMD EPYC).", "r²SCAN+rVV10 single point on a slab in our DFT code, with a search for lower electronic states, 2 runs (76 to 80 atoms): 106 to 131 s each on 16 vCPUs (AMD EPYC).", "optB88-vdW single point on a slab in our DFT code, with a search for lower electronic states, 2 runs (76 to 80 atoms): 42 to 43 s each on 16 vCPUs (AMD EPYC).", "RPBE single point on a slab in our DFT code, with a search for lower electronic states, 2 runs (76 to 80 atoms): 30 to 32 s each on 16 vCPUs (AMD EPYC).", "rev-vdW-DF2 force constants of an adsorbate by finite differences in our DFT code (80 atoms): 284 s on 16 vCPUs (AMD EPYC)."]}